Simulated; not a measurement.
{"formula": "CsRbBr2", "space_group": "P4/mmm", "property": "Bader charges", "method": {"name": "r²SCAN+rVV10, with Bader's analysis of the density", "program": "our DFT code", "known_error": "In our tests on over 100 crystals, our DFT code's and VASP's mean charges of an element differed by 0.01 e in the median, and by about 0.3 e at most, in perchlorates, where our DFT code's match a calculation with all the electrons."}, "notes": ["A Bader charge is not an oxidation state: in a salt it's usually smaller, and in an alloy it also counts how the atoms share the space.", "Our own script averages the atoms' charges, and gives any maximum of the density on a bond between two like atoms of a non-metal or metalloid to those atoms.", "The remaining notes are on the crystal's structure and ground state.", "The gap of a halide in r²SCAN+rVV10 is typically 25 to 35% too narrow, by our tests."], "caution": "The crystal's structure or ground state is in some doubt; see the notes after the results.", "structure": {"cell": {"a": 4.991, "c": 7.059}, "sites": [["Cs", "1a", 0, 0, 0], ["Rb", "1d", 0.5, 0.5, 0.5], ["Br", "1b", 0, 0, 0.5], ["Br", "1c", 0.5, 0.5, 0]], "relaxed_in": "r²SCAN+rVV10", "starting_structure": "a calculated one from the Open Quantum Materials Database"}, "values": {"mean_charges_e": {"Cs": 0.82, "Rb": 0.85, "Br": -0.84}, "mean_basin_volumes_Å3": {"Cs": 39.5, "Rb": 31.5, "Br": 49.2}}, "ground_state": {"method": "r²SCAN+rVV10", "program": "our DFT code", "energy_above_hull_meV_per_atom": 36, "magnetic_order": "none"}, "notes_on_the_results": {"notes": ["The basins leave out 4% of the cell, where the density is under 0.001 electrons per bohr³.", "The remaining notes are on the crystal's structure and ground state.", "Another structure of this formula, one from Alexandria in space group R-3m, lies 10 meV per atom below the crystal."]}, "run_times": {"this_property": ["Our DFT code, r²SCAN+rVV10 single point with Bader charges (4 atoms, 216 k-points): 11 s on 4 vCPUs (Intel Xeon)."]}}